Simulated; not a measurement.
{"formula": "C3H4EuN4O3", "space_group": "P2_1/c", "property": "magnetic ordering temperature, exchange couplings and magnons", "method": {"name": "r²SCAN+U (U = 5.4 eV on Eu) linear response, with a classical Monte Carlo", "program": "The DFT code and UppASD 6.0.2", "known_error": "It gave 0.5 to 2.9 times the measured one, and came within a quarter for none."}, "notes": ["These values belong to the calculated collinear order, which may well not be the real one, and another order would have others.", "The spins are turned slightly, with all the electrons free to relax, and the energy is mapped on E = −Σ J e·e over pairs of unit vectors, so a positive J favours parallel spins.", "The Curie–Weiss temperature is much rougher than an ordering temperature, and can have the wrong sign where couplings compete.", "A coupling's neighbours are the number of such pairs that an atom of its first site has, on average.", "With the same couplings, quantum spins S would have mean-field and Curie–Weiss temperatures (S + 1)/S times as large as these classical ones.", "The model leaves out the spins' dipolar energy, which matters where they order at a few kelvin.", "With a U the couplings and magnons may still be too strong. Classical spins order too low, which can hide that in the temperature.", "The remaining notes are on the crystal's structure and ground state.", "r²SCAN can make the volume of a compound of divalent Eu 5% too small.", "r²SCAN puts europium's filled 4f states too high, so the real gap may be much wider than r²SCAN's.", "r²SCAN+rVV10 can choose the wrong magnetic order, or give one to a crystal that really has none."], "caution": "Some of these results are doubtful; see the notes after them.", "values": {"curie_temperature_K": 1.5, "mean_field_temperature_K": 4.0, "curie_weiss_temperature_K": 4.0, "model_keeps_the_order": true, "magnon_bandwidth_meV": 0.56, "spin_wave_stiffness_meV_Å2": 0.35, "exchange_stiffness_pJ_per_m": 0.01, "mean_spins_with_what_they_induce_μB": {"Eu": 7.0}, "chief_couplings": [{"pair": "Eu–Eu", "distance_Å": 3.77, "neighbours": 2, "J_meV": 0.44}, {"pair": "Eu–Eu", "distance_Å": 5.91, "neighbours": 1, "J_meV": 0.04}, {"pair": "Eu–Eu", "distance_Å": 6.45, "neighbours": 2, "J_meV": 0.04}]}, "structure": {"cell": {"a": 7.723, "b": 6.994, "c": 12.868, "beta": 99.23}, "sites": [["Eu", "4e", 0.0071, 0.223, 0.1957], ["C", "4e", 0.1575, 0.6322, 0.0748], ["C", "4e", 0.1809, 0.13, 0.9605], ["C", "4e", 0.3861, 0.5531, 0.7883], ["O", "4e", 0.1775, 0.7131, 0.9946], ["O", "4e", 0.2212, 0.5339, 0.7705], ["O", "4e", 0.2144, 0.1601, 0.0542], ["N", "4e", 0.1401, 0.5518, 0.1538], ["N", "4e", 0.1489, 0.0998, 0.8687], ["N", "4e", 0.4691, 0.5903, 0.8862], ["N", "4e", 0.4815, 0.538, 0.7105], ["H", "4e", 0.3924, 0.6257, 0.94], ["H", "4e", 0.3859, 0.0301, 0.7747], ["H", "4e", 0.4045, 0.1338, 0.6016], ["H", "4e", 0.417, 0.005, 0.1399]], "relaxed_in": "r²SCAN+rVV10", "starting_structure": "a calculated one from the Open Quantum Materials Database"}, "ground_state": {"method": "r²SCAN+rVV10", "program": "dft", "energy_above_hull_meV_per_atom": 79, "magnetic_order": "ferromagnetic", "kind_of_order_is_decided_in_this_method": false}, "notes_on_the_results": {"notes": ["Europium's couplings are weak, so they can be sensitive to the PAW data, to the U, and to the orbitals on which that acts, which here are orthogonalised pseudo-atomic ones.", "In this calculation it is an insulator.", "All of one atom's couplings add up to: Eu +1.03 meV. The model fades them out between 7 and 14 Å, and each sum is of the faded ones, though the chief couplings are given whole.", "In the model this order is stable against every small turn, so no spiral, canting or other order lies lower.", "In one direction its order has next to no stiffness, since its layers or chains are hardly coupled or since couplings cancel, and a lone layer or chain of such spins never quite orders. So the Monte Carlo's figure is only an estimate: the temperature at which the order spreads across the finite sample that was simulated, or across one of its layers. Whether and where the real crystal orders would depend on its anisotropy and on quantum fluctuations, which are left out.", "The magnons are from linear spin-wave theory without anisotropy. Their stiffness is the geometric mean of three principal values that run from 0.03 to 1.6 meV Å².", "The response is on a k-mesh of 36 points, with a smearing of 0.05 eV.", "The remaining notes are on the crystal's structure and ground state.", "The magnetic order is undecided, since the lowest states are too close to rank with confidence."]}, "run_times": {"this_property": ["r²SCAN+U single point (60 atoms, 24 k-points, spin-polarised, light settings): 18 s on 16 vCPUs (AMD EPYC).", "r²SCAN+U single point with exchange couplings (60 atoms, 36 k-points, spin-polarised): 19 min on 16 vCPUs (Intel Xeon).", "UppASD, classical Heisenberg Monte Carlo temperature scan with the model's ground state and spin waves (4 spins and 132 couplings per cell, supercells of some thousands of spins): 1.7 min on 2 vCPUs (AMD EPYC).", "Together these used 5.2 vCPU-hours."]}}